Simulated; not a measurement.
{"formula": "BaYTe2", "space_group": "R3m", "property": "plasma frequency and Fermi velocity", "method": {"name": "r²SCAN+rVV10", "program": "The DFT code and BoltzTraP2 26.3.1", "known_error": "In our tests on 28 metals, its plasma frequencies missed the measured ones by 13% in the median and were mostly too high, most of all in the magnets Fe and FeSn, at 1.7 and 2.6 times the measured."}, "notes": ["BoltzTraP2 interpolated the bands from 169 irreducible k-points. The sums over the Fermi surface are at 300 K, without spin–orbit coupling. The plasma frequency is Drude's, unscreened. All electrons are taken to have one mean free path λ, which isn't calculated. Correlations that make electrons heavier are left out."], "caution": "The crystal's structure or ground state is in some doubt; see the notes after the results.", "values": {"plasma_frequency_eV": 3.05, "rms_fermi_velocity_1e5_m_per_s": 4.34, "resistivity_times_mean_free_path_1e-16_ohm_m2": 24.5, "lowest_plasma_frequency_eV": 2.21, "highest_plasma_frequency_eV": 3.39, "resistivity_times_mean_free_path_along_best_axis_1e-16_ohm_m2": 20.4, "resistivity_times_mean_free_path_along_worst_axis_1e-16_ohm_m2": 41.5}, "structure": {"cell": {"a": 4.456, "c": 24.37}, "sites": [["Ba", "3a", 0, 0, 0], ["Y", "3a", 0, 0, 0.1721], ["Te", "3a", 0, 0, 0.575], ["Te", "3a", 0, 0, 0.7649]], "relaxed_in": "r²SCAN+rVV10", "starting_structure": "a calculated one from the Alexandria database"}, "ground_state": {"method": "r²SCAN+rVV10", "program": "dft", "energy_above_hull_meV_per_atom": 74, "magnetic_order": "none"}, "notes_on_the_results": {"notes": ["The plasma frequency is 3.39 eV in the ab plane and 2.21 along c, with a root mean square of 3.05. On their own k-mesh, these sums have 0.66 states per eV and atom at the Fermi level.", "The resistivity times λ is 20.4 × 10⁻¹⁶ Ω m² in the ab plane and 41.5 along c, with a harmonic mean of 24.5.", "The remaining notes are on the crystal's structure and ground state.", "Another structure of this formula, one from Alexandria in space group R-3m, lies 50 meV per atom below the crystal."]}, "run_times": {"this_property": ["r²SCAN+rVV10 single point with band energies, 2 runs (4 atoms, 392 k-points): 19 s (bands at 66 k-points) and 28 s (bands at 169 k-points) on 4 vCPUs (Intel Xeon).", "r²SCAN+rVV10 single point with band energies (4 atoms, 392 k-points, bands at 320 k-points): 8 s on 16 vCPUs (Intel Xeon).", "BoltzTraP2, band interpolation and Boltzmann transport, 2 runs (4 atoms, 2 bands): 2 s (66 irreducible k-points) and 2 s (169 irreducible k-points) on 4 vCPUs (AMD EPYC).", "Together these used 5.5 vCPU-minutes."]}}